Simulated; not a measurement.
{"material": "amorphous Mg₇₀Cu₃₀", "nominal_atomic_percent": {"Cu": 30.0, "Mg": 70.0}, "how_its_cells_were_made": "The learned potential PET-MAD-S 1.6 cooled 6 melts of about 100 atoms (starting temperature 1300 to 1400 K) at 14 to 15 K/ps, with its pressure corrected to DFT's, to 45% of their starting temperature, and then to 300 K in a few ps. VASP, in r²SCAN at one k-point, without spin, then relaxed each glass's atoms and volume at 0 K. So fast a quench leaves more disorder than a real glass has, and the composition may really crystallise or unmix.", "cell": "Number 3 of 6. One cell's values scatter about the glass's.", "atoms_in_the_cell": {"Cu": 30, "Mg": 70}, "structure": {"method": "A learned potential's quench, relaxed in r²SCAN by VASP.", "cubic_cell_side_angstrom": 12.288, "positions_angstrom": {"Cu": [[11.81, 8.53, 2.72], [2.13, 2.02, 2.13], [7.71, 10.01, 3.99], [2.49, 5.91, 6.17], [9.8, 1.49, 7.99], [10.25, 8.87, 10.2], [11.71, 8.89, 0.29], [0.83, 4.03, 6.1], [0.7, 4.04, 2.01], [1.82, 8.43, 11.75], [5.99, 0.1, 0.87], [0.64, 2.65, 4.08], [8.66, 0.16, 1.48], [2.7, 10.38, 10.51], [7.2, 10.33, 1.5], [5.75, 3.67, 7.65], [8.52, 8.16, 8.76], [7.66, 7.81, 2.69], [3.64, 7.37, 0.93], [1.49, 8.2, 6.39], [11.31, 3.48, 7.87], [6.77, 11.35, 8.23], [9.0, 7.13, 6.63], [9.51, 9.58, 2.42], [6.34, 8.82, 7.84], [9.33, 2.54, 0.77], [12.04, 4.48, 10.03], [6.51, 7.11, 9.94], [7.78, 12.11, 11.41], [3.43, 3.41, 6.62]], "Mg": [[6.99, 9.72, 10.35], [0.85, 0.08, 3.85], [3.85, 1.68, 0.15], [12.15, 9.72, 4.91], [4.37, 10.22, 0.24], [10.68, 4.5, 3.12], [11.19, 8.59, 7.69], [12.0, 1.16, 9.24], [4.05, 5.64, 8.49], [6.93, 2.32, 12.1], [3.71, 12.05, 2.41], [9.77, 3.01, 10.24], [4.09, 8.05, 6.67], [0.53, 5.95, 7.88], [4.49, 3.0, 9.88], [1.84, 8.26, 9.01], [9.76, 11.8, 3.96], [8.06, 0.5, 6.25], [6.42, 7.95, 0.44], [4.27, 10.4, 8.43], [7.33, 1.53, 9.09], [5.2, 9.31, 2.98], [6.12, 2.62, 5.29], [1.01, 2.78, 11.79], [1.9, 9.5, 1.96], [3.04, 7.37, 3.86], [4.23, 8.05, 10.56], [11.89, 7.05, 10.78], [10.02, 7.16, 1.48], [8.45, 2.37, 3.26], [7.99, 4.91, 1.25], [7.96, 5.32, 4.43], [2.61, 4.3, 4.05], [5.48, 6.1, 2.62], [9.8, 7.86, 4.36], [9.93, 5.77, 8.81], [1.29, 1.45, 6.62], [11.47, 1.76, 2.05], [7.17, 4.46, 9.88], [0.35, 6.56, 4.51], [5.25, 5.39, 11.8], [10.59, 5.2, 5.98], [8.6, 9.84, 6.58], [6.87, 6.17, 7.56], [0.91, 6.66, 1.39], [2.5, 0.56, 9.68], [5.34, 2.86, 2.46], [2.16, 5.67, 10.92], [3.11, 4.57, 1.25], [8.76, 6.89, 11.19], [2.9, 10.38, 5.0], [11.02, 11.81, 6.75], [5.77, 10.75, 5.84], [5.27, 12.22, 10.51], [8.43, 3.56, 7.13], [9.36, 11.33, 9.24], [6.58, 0.07, 3.43], [9.28, 10.04, 12.22], [11.5, 11.03, 1.74], [10.97, 4.57, 0.17], [4.69, 1.03, 7.46], [10.48, 0.51, 11.77], [1.53, 12.08, 0.24], [4.96, 5.29, 5.52], [0.04, 10.41, 10.48], [3.45, 1.49, 4.65], [6.7, 7.9, 5.18], [1.4, 10.78, 7.58], [10.74, 2.23, 5.48], [1.75, 3.44, 8.7]]}}, "density": {"method": "The volume that VASP's r²SCAN gave after the learned potential's quench.", "known_error": "Against 31 measured amorphous metals it was 3% high on average, and its root-mean-square error in a change was 9%.", "g_per_cm3": 3.23}, "resistivity": {"method": "Calculated by the Kubo–Greenwood formula, in r²SCAN without spin, by our plane-wave PAW DFT code, at 500 eV on a shifted 3×3×3 mesh. The formula's delta function is broadened to a half-width of 0.1 eV at 1/e of its height. The conductivity is averaged over the axes. The structure is VASP's relaxed one, with no thermal motion, so the temperature enters only by the Fermi function. Spin–orbit coupling, localisation beyond the cell, and a real sample's impurities, voids and surfaces are left out.", "known_error": "It narrowly missed our bar on 93 measured amorphous metals with under 40% of Mn, Fe and Co. It was about 10% low on average, and the root-mean-square error of the logarithm was 26% (32% among films), against 53% for one constant. By a split made afterwards, the 71 that are based on transition metals give 21% against 28%, with 83% of clearly different pairs in the right order, where our bar is 85%. All ten that measure over 300 µΩ cm came out at 0.4 to 0.7 of that. Only one of the 93 held nitrogen, and none was a boride or phosphide of an early transition metal.", "cautions": ["Some of these results are doubtful; see the notes after them."], "at_300_k_microohm_cm": 54.5, "at_other_broadenings_microohm_cm": {"0.05 eV": 45.8, "0.2 eV": 64.1, "0.4 eV": 75.4}, "notes_on_the_results": {"cautions": ["In this cell, the program found no broadening at which the conductivity is level at 300 K.", "Among the 16 checked alloys that were calculated at under 100 µΩ cm, one constant did nearly as well as this method (27% against 24%), and so good a conductor can need a larger cell."]}}, "density_of_states": {"method": "Our sums over the same levels, in r²SCAN without spin, by our plane-wave PAW DFT code, each broadened by exp(−x²/s²) with s = 0.15 eV, and counting both spins.", "known_error": "It wasn't checked against measurements. A measured Sommerfeld coefficient is larger than the bare one, by the electrons' coupling to vibrations and spins.", "at_the_fermi_level_per_ev_and_atom": 0.28}, "run_times": ["r²SCAN ground state and Kubo–Greenwood sums in our DFT code (100 atoms): 213 s on 16 vCPUs (AMD EPYC)."]}